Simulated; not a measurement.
{"formula": "Hg2CdS3", "space_group": "Cmc2_1", "property": "phonon spectrum", "method": {"name": "harmonic phonons by finite displacements in r²SCAN+rVV10", "program": "The DFT code for the forces and phonopy 4.13 for the dynamical matrices, with our own scripts for the force constants, their interpolation and the sums", "known_error": "In our tests of r²SCAN on insulators without moments, the highest optical frequency at Γ, without any longitudinal shift, was typically 1.3% from the measured one (91 crystals) and the entropy at 298 K 1.2% (62), with nine in ten within about 6 and 4%, but one soft polar mode was 30% too low. Those tests had phonopy's usual interpolation, and not this one, which hasn't been tested against measurement. It's least sure for the softest sound waves, which it can make too stiff or too soft, and so for the displacements, above all in layers, chains or molecules."}, "notes": ["The force constants are from frozen waves at 6 distinct wavevectors, on a superlattice that is at least 13 Å across.", "The LO–TO splitting is from Born charges and ε∞ found by perturbation theory with r²SCAN.", "The sums over the modes are given whether or not the crystal survives to each temperature, and leave out anharmonicity and thermal expansion.", "An instability between the calculated wavevectors could be missed, as could a weak one to a uniform strain.", "The Debye temperature is that of a Debye spectrum with the same mean frequency, and can lie far from the usual one, which rests on the sound waves.", "Wavevectors q are in the reciprocal axes of the conventional cell.", "The values leave out spin–orbit coupling."], "caution": "The crystal's structure or ground state is in some doubt; see the notes after the results.", "structure": {"cell": {"a": 12.475, "b": 7.204, "c": 6.789}, "sites": [["Hg", "8b", 0.1667, 0.1674, 0], ["Cd", "4a", 0, 0.3338, 0.4987], ["S", "4a", 0, 0.3359, 0.1254], ["S", "8b", 0.1655, 0.1673, 0.6227]], "relaxed_in": "r²SCAN+rVV10", "starting_structure": "a calculated one from the Alexandria database"}, "values": {"has_imaginary_modes": false, "highest_frequency_cm-1": 296, "optical_frequencies_at_gamma_cm-1": [22, 23, 31, 32, 39, 40, 41, 45, 48, 51, 97, 101, 102, 106, 115, 189, 198, 199, 224, 226, 253, 254, 261, 265, 268, 269, 269, 270, 279, 281, 295, 295, 295], "frequencies_at_zone_boundary_cm-1": {"q = (0, 0, 1/2)": [15, 15, 22, 22, 23, 23, 27, 27, 45, 45, 45, 45, 80, 80, 107, 107, 115, 115, 212, 212, 213, 213, 239, 239, 251, 251, 275, 275, 278, 278, 282, 282, 282, 282, 285, 285], "q = (1, 0, 0)": [21, 22, 26, 26, 27, 31, 33, 35, 37, 46, 50, 51, 70, 87, 97, 103, 113, 114, 204, 217, 231, 233, 236, 245, 249, 254, 262, 268, 270, 270, 281, 282, 282, 286, 289, 295], "q = (1/2, 1/2, 0)": [21, 23, 26, 26, 27, 28, 31, 38, 40, 42, 49, 54, 73, 82, 101, 105, 107, 116, 211, 217, 224, 227, 236, 247, 253, 255, 261, 267, 270, 273, 279, 281, 282, 288, 289, 295], "q = (1, 0, 1/2)": [22, 22, 23, 23, 27, 27, 36, 36, 39, 39, 45, 45, 92, 92, 100, 100, 116, 116, 232, 232, 239, 239, 241, 241, 248, 248, 253, 253, 265, 265, 281, 281, 281, 281, 290, 290], "q = (1/2, 1/2, 1/2)": [22, 22, 24, 24, 26, 26, 33, 33, 41, 41, 46, 46, 89, 89, 105, 105, 114, 114, 232, 232, 239, 239, 242, 242, 249, 249, 253, 253, 265, 265, 280, 280, 283, 283, 289, 289]}, "dispersion_cm-1": {"(ζ, 0, 0)": {"ζ = 0": [0, 0, 0, 22, 23, 31, 32, 39, 40, 42, 45, 48, 51, 97, 102, 102, 106, 115, 189, 198, 224, 226, 251, 253, 261, 262, 265, 268, 269, 269, 270, 279, 281, 295, 295, 296], "ζ = 1/2*": [18, 19, 25, 28, 30, 31, 34, 36, 36, 45, 46, 48, 51, 96, 97, 103, 111, 115, 195, 207, 235, 236, 243, 245, 249, 258, 262, 264, 268, 272, 279, 280, 283, 291, 293, 295], "ζ = 1": [21, 22, 26, 26, 27, 31, 33, 35, 37, 46, 50, 51, 70, 87, 97, 103, 113, 114, 204, 217, 231, 233, 236, 245, 249, 254, 262, 268, 270, 270, 281, 282, 282, 286, 289, 295]}, "(0, ζ, 0)": {"ζ = 0": [0, 0, 0, 22, 23, 31, 32, 39, 40, 41, 45, 49, 51, 98, 101, 102, 106, 116, 189, 199, 224, 226, 253, 253, 254, 261, 265, 268, 269, 270, 275, 279, 281, 295, 295, 295], "ζ = 1/2*": [20, 21, 25, 27, 28, 28, 29, 34, 38, 42, 51, 55, 70, 88, 97, 107, 107, 116, 209, 218, 223, 228, 237, 244, 251, 258, 259, 268, 271, 277, 278, 279, 282, 290, 290, 292], "ζ = 1": [21, 22, 26, 26, 27, 31, 33, 35, 37, 46, 50, 51, 70, 87, 97, 103, 113, 114, 204, 217, 231, 233, 236, 245, 249, 254, 262, 268, 270, 270, 281, 282, 282, 286, 289, 295]}, "(0, 0, ζ)": {"ζ = 0": [0, 0, 0, 22, 23, 31, 32, 39, 40, 41, 45, 48, 53, 97, 101, 102, 107, 115, 198, 199, 224, 226, 251, 253, 254, 261, 268, 268, 269, 269, 270, 279, 284, 295, 295, 295], "ζ = 1/4*": [14, 14, 22, 23, 25, 26, 34, 36, 42, 44, 45, 46, 52, 95, 104, 105, 111, 115, 202, 203, 221, 222, 246, 246, 250, 257, 270, 272, 272, 273, 274, 281, 284, 291, 291, 291], "ζ = 1/2": [15, 15, 22, 22, 23, 23, 27, 27, 45, 45, 45, 45, 80, 80, 107, 107, 115, 115, 212, 212, 213, 213, 239, 239, 251, 251, 275, 275, 278, 278, 282, 282, 282, 282, 285, 285]}}, "density_of_states": {"bin_width_cm-1": 20, "percent_of_modes": [2, 22, 9, 1, 4, 10, 0, 0, 0, 0, 3, 9, 12, 12, 14]}, "mean_frequency_cm-1": 157, "mean_frequency_by_element_cm-1": {"Hg": 56, "Cd": 98, "S": 243}, "debye_temperature_of_the_mean_frequency_K": 300, "widest_gap_cm-1": 73, "branch_groups": [{"branches": 18, "range_cm-1": [0, 116], "kinetic_energy_percent": {"Hg": 63, "Cd": 29}}, {"branches": 18, "range_cm-1": [189, 296], "kinetic_energy_percent": {"S": 93}}], "zero_point_energy_meV_per_atom": 29.1, "vibrational_free_energy_meV_per_atom": {"50 K": 27, "100 K": 19, "200 K": -9, "298 K": -48, "600 K": -209, "1000 K": -481}, "vibrational_entropy_J_per_K_mol_atoms": {"50 K": 10.8, "100 K": 19.8, "200 K": 33.1, "298 K": 42.1, "600 K": 58.9, "1000 K": 71.5}, "isochoric_heat_capacity_J_per_K_mol_atoms": {"50 K": 10.4, "100 K": 16.1, "200 K": 21.7, "298 K": 23.3, "600 K": 24.5, "1000 K": 24.8}, "isochoric_specific_heat_at_298_K_J_per_g_K": 0.23, "mean_on_site_force_constant_N_per_m": {"Hg": 69, "Cd": 96, "S": 119}, "rms_displacement_along_one_axis_at_298_K_Å": {"Hg": 0.195, "Cd": 0.15, "S": 0.141}, "rms_displacement_along_one_axis_at_0_K_Å": {"Hg": 0.049, "Cd": 0.048, "S": 0.055}, "rms_displacement_by_axis_at_298_K_Å": {"Hg": {"a": 0.189, "b": 0.192, "c": 0.202}, "Cd": {"a": 0.149, "b": 0.148, "c": 0.153}, "S": {"a": 0.139, "b": 0.14, "c": 0.145}}}, "ground_state": {"method": "r²SCAN+rVV10", "program": "dft", "energy_above_hull_meV_per_atom": 32, "magnetic_order": "none"}, "notes_on_the_results": {"notes": ["For the interpolation, each force constant, apart from the dipoles' part, which is summed by Ewald's method, is shared among its pair's periodic images, with weights that fall as the seventh power of their distance, and the shares are then adjusted to meet Born and Huang's conditions of rotational invariance and zero stress. That leaves the modes at the superlattice's own wavevectors as they were calculated.", "The optical frequencies at Γ are without the shift of the longitudinal modes, which takes none above the highest.", "The zone's boundary is listed only where a wave doubles the cell. The softest mode there has 93% of its kinetic energy on Hg. Hg moves furthest.", "The dispersion's lines are in the reciprocal axes of the conventional cell, and run from Γ up to the wave that doubles the primitive cell. A point with * is interpolated, which is least sure for the lowest branches, and can make a real mode imaginary, or an imaginary one real. At ζ = 0 the longitudinal modes have their shift for that direction.", "The remaining notes are on the crystal's structure and ground state.", "In r²SCAN+rVV10, a gap as narrow as this crystal's is often half the real one, or less."]}, "run_times": {"this_property": ["r²SCAN+rVV10 single point, 90 runs: from 21 s (12 atoms, 6×6×6 k-mesh) to 2.0 min (24 atoms, 108 k-points) on 16 vCPUs, summing to 77 min.", "r²SCAN DFPT permittivity and Born charges with their ground state (12 atoms, 120 k-points, further k-points of its own for the field's response): 2.3 min on 16 vCPUs (AMD EPYC).", "phonopy, phonon spectrum and thermal properties from given force constants (12 atoms): 2 s on 4 vCPUs (AMD EPYC).", "phonopy, phonon spectrum and thermal properties from given force constants (12 atoms): 8 s on 1 vCPU (Intel Xeon).", "phonopy, phonon density of states from given force constants (12 atoms): 2 s on 1 vCPU (Intel Xeon).", "phonopy, phonon dispersion from given force constants (12 atoms): 1 s on 1 vCPU (Intel Xeon).", "Together these used 21 vCPU-hours."]}}